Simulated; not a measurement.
{"formula": "MgRh2Bi", "space_group": "I4/mmm", "property": "plasma frequency and Fermi velocity", "method": {"name": "r²SCAN", "program": "The DFT code and BoltzTraP2 26.3.1", "known_error": "In our tests on 28 metals, its plasma frequencies missed the measured ones by 13% in the median and were mostly too high, most of all in the magnets Fe and FeSn, at 1.7 and 2.6 times the measured."}, "notes": ["BoltzTraP2 interpolated the bands from 288 irreducible k-points. The sums over the Fermi surface are at 300 K, without spin–orbit coupling. The plasma frequency is Drude's, unscreened. All electrons are taken to have one mean free path λ, which isn't calculated. Correlations that make electrons heavier are left out."], "structure": {"cell": {"a": 4.33, "c": 7.167}, "sites": [["Mg", "2a", 0, 0, 0], ["Rh", "4d", 0, 0.5, 0.25], ["Bi", "2b", 0, 0, 0.5]], "relaxed_in": "r²SCAN", "starting_structure": "a calculated one from the Alexandria database"}, "values": {"plasma_frequency_eV": 4.64, "rms_fermi_velocity_1e5_m_per_s": 7.23, "resistivity_times_mean_free_path_1e-16_ohm_m2": 18.1, "lowest_plasma_frequency_eV": 2.99, "highest_plasma_frequency_eV": 6.83, "resistivity_times_mean_free_path_along_best_axis_1e-16_ohm_m2": 8.68, "resistivity_times_mean_free_path_along_worst_axis_1e-16_ohm_m2": 39.3}, "ground_state": {"method": "r²SCAN", "program": "dft", "energy_above_hull_meV_per_atom": 79, "magnetic_order": "none"}, "notes_on_the_results": {"notes": ["The plasma frequency is 2.99 eV in the ab plane and 6.83 along c, with a root mean square of 4.64. On their own k-mesh, these sums have 0.26 states per eV and atom at the Fermi level.", "The resistivity times λ is 39.3 × 10⁻¹⁶ Ω m² in the ab plane and 8.68 along c, with a harmonic mean of 18.1."]}, "run_times": {"this_property": ["r²SCAN single point with band energies, 3 runs (4 atoms, 9×9×9 k-mesh): from 8 s (bands at 288 k-points) to 12 s (bands at 320 k-points) on 4 vCPUs (AMD EPYC), summing to 29 s.", "BoltzTraP2, band interpolation and Boltzmann transport, 2 runs (4 atoms, 3 bands): 7 s (114 irreducible k-points) and 7 s (288 irreducible k-points) on 4 vCPUs (AMD EPYC).", "Together these used 2.9 vCPU-minutes."]}}